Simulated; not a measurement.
{"formula": "Pb2GdSbO6", "space_group": "C2/m", "property": "band gap", "method": {"name": "HSE06, without phonons or spin–orbit coupling, but for the values that name the coupling", "program": "dft", "known_error": "In our tests on 56 compounds of Tl, Pb or Bi, HSE06 without spin–orbit coupling missed the measured gap by 0.5 eV on average, and was usually too wide."}, "notes": ["The least direct gap is taken within one spin.", "That is with the moments along c, and is only an estimate, since a magnet's band edges may be other states in the two methods.", "Coordinates of k are in the reciprocal axes of the conventional cell.", "The remaining notes are on the crystal's structure and ground state.", "r²SCAN can choose the wrong magnetic order, or give one to a crystal that really has none."], "caution": "The crystal's structure or ground state is in some doubt; see the notes after the results.", "values": {"band_gap_eV": 3.26, "gap_type": "between opposite spins", "valence_top_at": "zone-boundary point k = (0.5, 0.5, −0.5)", "conduction_bottom_at": "zone-boundary point k = (1, 0, 0)", "least_direct_gap_eV": 3.44, "least_direct_gap_at": "zone-boundary point k = (1, 0, 0)", "band_gap_with_spin_orbit_eV": 2.97}, "structure": {"cell": {"a": 10.056, "b": 5.879, "c": 6.018, "beta": 124.6}, "sites": [["Pb", "4i", 0.244, 0, 0.7166], ["Gd", "2a", 0, 0, 0], ["Sb", "2d", 0, 0.5, 0.5], ["O", "4i", 0.2699, 0, 0.194], ["O", "8j", 0.052, 0.2613, 0.3229]], "relaxed_in": "r²SCAN", "starting_structure": "a calculated one, made by putting other elements into a structure from the Materials Project or the Crystallography Open Database and relaxing it with the learned potential PET-OMat"}, "ground_state": {"method": "r²SCAN", "program": "dft", "energy_above_hull_meV_per_atom": 40, "band_gap_eV": 2.63, "band_gap_with_spin_orbit_eV": 2.34, "magnetic_order": "ferromagnetic", "kind_of_order_is_decided_in_this_method": false}, "notes_on_the_results": {"notes": ["The valence top is in the minority spin, and the conduction bottom in the other.", "The gap with spin–orbit coupling is HSE06's, less the 0.29 eV that the coupling takes from the gap in r²SCAN on this structure.", "The remaining notes are on the crystal's structure and ground state.", "Another structure of this formula, one built by analogy with a form of Pb₂TmSbO₆, in space group C2/c, lies 12 meV per atom below the crystal.", "The magnetic order is undecided, since the lowest states are too close to rank with confidence."]}, "run_times": {"this_property": ["HSE06 single point with band energies (10 atoms, 48 k-points, bands at 4 k-points, spin-polarised): 25 s on 16 vCPUs (Intel Xeon)."]}}